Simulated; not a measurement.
{"formula": "MgV2O4", "space_group": "P-1", "property": "magnetic ground state among collinear orders", "method": {"name": "r²SCAN+U (U = 1 eV on V)", "program": "dft", "known_error": "On oxides and halides with a U in our tests, it told rightly whether a magnet has a net moment or is an antiferromagnet in 158 of 184, missed measured ordered moments by 0.3 μB on average, and gave an order to 10 of 11 that really have none. Its competing phases and elements may have used any of our builds. Put on one zero, their energies agreed within 0.13 meV per atom in nine of ten, but about one magnetic run in fifty ended in another state."}, "notes": ["The moments are spins alone, and a site's is that within a sphere whose radius is about 0.4 of its atom's shortest bond.", "In our tests on oxides, the gap in r²SCAN with a U missed measured ones by 0.5 eV on average, and was about as often too wide as too narrow.", "With a U, an order of the d orbitals can distort a crystal far more than it really does."], "caution": "Some of these results are doubtful; see the notes after them.", "values": {"magnetic_order": "antiferromagnetic", "kind_of_order_is_decided_in_this_method": true, "net_moment_μB_per_formula_unit": 0.0, "site_moments_μB": {"V": [1.46, -1.46]}, "list_of_orders": [{"order": "spins opposed in half of the V–V pairs at 2.96 Å, all at 4.63 Å, none at 5.13 Å, half at 5.18 Å and all at 5.37 Å", "energy_meV_per_magnetic_atom": -46}, {"order": "spins opposed in half of the V–V pairs at 2.96 Å, all at 4.63 Å, none at 5.13 Å, half at 5.18 Å and none at 5.37 Å", "energy_meV_per_magnetic_atom": -46}, {"order": "spins opposed in half of the V–V pairs at 2.96 Å, none at 4.63 Å, none at 5.13 Å, half at 5.18 Å and all at 5.37 Å", "energy_meV_per_magnetic_atom": -45}, {"order": "spins opposed in half of the V–V pairs at 2.96 Å, none at 4.63 Å, none at 5.13 Å, half at 5.18 Å and none at 5.37 Å", "energy_meV_per_magnetic_atom": -45}, {"order": "the ground state's order (spins opposed in half of the V–V pairs at 2.96 Å, all at 4.63 Å, all at 5.13 Å, half at 5.18 Å and all at 5.37 Å)", "energy_meV_per_magnetic_atom": -45}, {"order": "spins opposed in all of the V–V pairs at 2.96 Å, all at 4.63 Å, none at 5.13 Å, all at 5.18 Å and all at 5.37 Å", "energy_meV_per_magnetic_atom": -7.5}, {"order": "parallel spins", "energy_meV_per_magnetic_atom": 0}]}, "structure": {"cell": {"a": 2.959, "b": 5.135, "c": 5.189, "alpha": 103.39, "beta": 105.72, "gamma": 90.68}, "sites": [["Mg", "1a", 0, 0, 0], ["V", "2i", 0.2359, 0.7339, 0.4615], ["O", "2i", 0.142, 0.3515, 0.2966], ["O", "2i", 0.3748, 0.1062, 0.7409]], "relaxed_in": "r²SCAN+U (U = 1 eV on V)", "starting_structure": "a calculated one from the Materials Project"}, "ground_state": {"method": "r²SCAN+U", "program": "dft", "energy_above_hull_meV_per_atom": 57}, "notes_on_the_results": {"notes": ["By their coarse meshes of k-points, the list's energies can be several meV off.", "The crystal's relaxation began in space group C2/m with 7 atoms in the primitive cell, and didn't keep that symmetry.", "The crystal lies 57 meV per atom above another structure of this formula, one from the Materials Project in space group I4_1/a.", "Spins are opposed in half of the V–V pairs at 2.93 Å and in all at 2.96 Å. The spins form alternating (−1 1 1) layers, 2.4 Å apart.", "This is the lowest state found from 16 collinear starts. The list's distances and energies, per V, are from rougher runs with fewer k-points, on the structure relaxed from parallel spins. With the two compared states relaxed and with the full k-points, this state lies 63 meV per V below parallel spins. The order that is lowest in the list has no final run to set against this one, so the pattern of the opposed spins is in doubt. The list leaves out further states, from −45 up.", "The electrons with a U may settle in several states, and this is the lowest that a search found in this cell. The orbitals with a U have less symmetry than the starting structure, and the atoms were free to follow."]}}